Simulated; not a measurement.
{"formula": "Cs3W2Cl9", "space_group": "P6_3/mmc", "property": "lattice thermal conductivity", "of": {"temperature_K": 600}, "method": {"name": "the phonons' Boltzmann equation with three-phonon, four-phonon and isotope scattering but none by spins, and wave-like tunnelling between branches, on forces from r²SCAN+U+rVV10", "program": "The DFT code, phono3py 4.13 and FourPhonon 1.3, with our own scripts for the force constants", "known_error": "In our tests near 300 K, some in PBEsol, crystals that were too anharmonic for this method or had imaginary modes came out at 0.3 to 4 times the measured value."}, "notes": ["An element's sites are numbered in the order in which the structure lists them.", "Wavevectors q are in the reciprocal axes of the conventional cell.", "The values leave out spin–orbit coupling.", "The remaining notes are on the crystal's structure and ground state.", "The magnetic orders were compared without spin–orbit coupling, which is strong on W, and can change which is lowest.", "r²SCAN+U+rVV10 can choose the wrong magnetic order, or give one to a crystal that really has none."], "caution": "Some of these results are doubtful; see the notes after them.", "values": {"conductivity_W_per_m_K": null}, "structure": {"cell": {"a": 7.236, "c": 17.91}, "sites": [["Cs", "2b", 0, 0, 0.25], ["Cs", "4f", "1/3", "2/3", 0.0742], ["W", "4f", "1/3", "2/3", 0.6653], ["Cl", "6h", 0.5043, 0.0086, 0.25], ["Cl", "12k", 0.1733, 0.3466, 0.5906]], "relaxed_in": "r²SCAN+U+rVV10 (U = 3 eV on W)", "starting_structure": "a measured one from the Crystallography Open Database"}, "ground_state": {"method": "r²SCAN+U+rVV10", "program": "dft", "energy_above_hull_meV_per_atom": 0, "magnetic_order": "antiferromagnetic"}, "notes_on_the_results": {"notes": ["The conductivity isn't settled, since in displacements as large as thermal motion's at 600 K the cubic forces are 32.1% of the harmonic ones, and we trust force constants of the lattice at rest only up to 30%. The fitted force constants give no imaginary phonon.", "Its phonons' widths are on average 12.2% of their frequencies, where we trust this perturbation theory only up to 8%. Without four-phonon scattering, whose calculated rates are unsure once they are so high, the mean width would be 7.0%. The solution itself came to 0.34 W/(m K), as a mean over directions. That and the figures below may be far off, and count as no values. In our tests, crystals that were too anharmonic mostly came out at 0.4 to 0.9 times their measured conductivities, but CuI at 4 times. The force constants were fitted to the forces in 22 randomly displaced supercells, with Born charges found by perturbation theory with PBEsol+U, on the crystal as relaxed in that, with a U of 6.2 eV on W.", "By direction, the solution came to 0.34 W/(m K) in the plane of a and b, and 0.35 along c.", "The forces are those of the antiferromagnetic state that was calculated, at 0 K. Its spins then have less symmetry than the crystal, so the fit averages the force constants over their domains, and misses the harmonic forces by 0.4%. Heat that the spins carry is left out, and so is their scattering of phonons. That scattering would lower the lattice's part, above all where the spins are disordered. In our test at 300 K, MnF₂, MnO and MnTe, and NiO and Fe₂O₃ with a U, came out at 0.7 to 1.4 times their measured conductivities, but Cr₂O₃ at 3.4 times.", "The heat capacity is 1.41 MJ/(m³ K). In displacements as large as classical thermal motion's, the cubic forces are 32% of the harmonic ones. The strongest bonds set that figure, which says little of a loosely held atom. Over all the modes, most of which carry little heat, the phonons' widths are on average 12.2% of their frequencies, and would be 7.0% without four-phonon scattering. Four-phonon collisions make 21% of the scattering of those that carry the heat.", "Half of the heat is carried by phonons below 23 cm⁻¹, and nine tenths below 43, in a spectrum that reaches 325 and whose widest gap runs from 163 to 205. Half is carried by free paths of over 7.3 nm, in modes that hold 0.77% of the heat capacity. Half is carried by phonons that are faster than 1.4 km/s, and half by those that live longer than 4.3 ps. These medians follow whichever modes still carry the heat, so more scattering can raise them.", "By frequency, in steps of 10 cm⁻¹ from zero, the shares of the heat are 12, 30, 25, 19, 7, 1 and 1%, with 4% above 70. By branch, counted from the lowest at each wavevector, the first 6 carry 20, 21, 18, 9, 11 and 6%, and the other 78 together 14%.", "These are the 8 modes with the largest shares of the heat on this mesh of 243 wavevectors, each with its number of equivalent wavevectors, its frequency, speed and lifetime, and their joint share: branch 3 at q = (1/9, 0, 0), ×6, 16 cm⁻¹, 2.6 km/s, 11 ps, 7.5%; branch 1 at q = (1/9, 0, 0), ×6, 8 cm⁻¹, 1.3 km/s, 25 ps, 4.3%; branch 2 at q = (1/9, 0, 0), ×6, 9 cm⁻¹, 1.5 km/s, 20 ps, 4.3%; branch 2 at q = (1/9, 0, 1/3), ×12, 13 cm⁻¹, 1.5 km/s, 9.5 ps, 4.2%; branch 5 at q = (1/9, 0, 1/3), ×12, 21 cm⁻¹, 2.2 km/s, 4.2 ps, 3.7%; branch 1 at q = (1/9, 0, 1/3), ×12, 12 cm⁻¹, 1.4 km/s, 9.6 ps, 3.7%; branch 5 at q = (1/9, 1/9, 1/3), ×12, 29 cm⁻¹, 2.2 km/s, 3.8 ps, 2.6%; branch 5 at q = (2/9, 0, 1/3), ×12, 32 cm⁻¹, 2.2 km/s, 3.3 ps, 2.2%. The modes nearest Γ also stand for the longer waves that the mesh misses, so their shares, and those of the lowest frequencies, depend on the mesh. The four-phonon rates are sampled at random, so the lifetime and share of a mode that is scattered mostly that way can be far off.", "It would be 19% higher without four-phonon scattering, 1% higher with one isotope of each element, and the same by relaxation times, which treat every collision as resisting the flow. Tunnelling between modes gives 37% of it, or 0.13 W/(m K), which is left out of the shares of the heat above. Our own correction for the longest sound waves, which phono3py's mesh samples poorly, gives 9% of the conductivity. In grains of 100 nm, whose walls scatter every phonon, it is 0.32 W/(m K), or 94% as much. That includes 0.13 W/(m K) of tunnelling, which was calculated again with the walls' scattering added to the modes' widths. Of the heat in those grains, tunnelling aside, half is carried below 24 cm⁻¹ and nine tenths below 45, and the lowest three branches carry 56%. With tunnelling, the conductivity within such a grain is 0.31 W/(m K) along a, 0.31 along b and 0.33 along c. Tunnelling isn't calculated again for the mean values without four-phonon scattering and with one isotope of each element, but is held at 0.13 W/(m K).", "By the fitted force constants, the lowest optical mode at Γ is 22 cm⁻¹, moving the atoms mostly perpendicular to c, with 41% of its kinetic energy on W, 30% on Cl (17% on Cl2 and 14% on Cl1) and 29% on Cs (17% on Cs1 and 12% on Cs2); and the lowest mode of the waves that double the cell, at A, is 12 cm⁻¹, moving the atoms mostly perpendicular to c, with 37% of its kinetic energy on Cs (25% on Cs2 and 12% on Cs1), 33% on W and 30% on Cl (20% on Cl2 and 10% on Cl1). Under 40 cm⁻¹ the fit can be off by tens of cm⁻¹, and can hide a weak instability. A mode can be low because its atoms are heavy, so these shares needn't show which atom is held most loosely.", "At 600 K its phonons are strongly damped. Heat then also shifts their frequencies, which is left out, and can change the value by a third or more.", "A separate calculation of its harmonic spectrum, by frozen waves, found no imaginary mode at its own wavevectors.", "The remaining notes are on the crystal's structure and ground state.", "The lowest calculated mixture of competing phases rests on the fitted energy of W, with which that metal's compounds are usually off by 0.1 eV for each of its atoms, and seldom by over 0.3. Alloys and other metal-rich compounds of W are left out in r²SCAN+U+rVV10, and one of them might lower the mixture.", "A U works against bonds between atoms of Mo or W, and favours moments in their place. In this crystal, atoms of Mo or W have moments, and their polyhedra share edges or faces. Not all such neighbours really bond. But if these do, their moments, their couplings and the gap may be false, and a form with shorter bonds may be more stable.", "The ground state's band edges weren't searched for again with spin–orbit coupling, so its gap with that may be too wide.", "The gap in r²SCAN+U+rVV10 may be too narrow, but a U on Mo or W can also open a gap in a crystal that is really a metal."]}, "run_times": {"this_property": ["Drawing of randomly displaced supercells: 3 s on 4 vCPUs (AMD EPYC).", "r²SCAN+U+rVV10 single point, 26 runs (spin-polarised): from 43 s (168 atoms, 1 k-point) to 5.2 min (280 atoms, 2 k-points) on 16 vCPUs (AMD EPYC), summing to 54 min.", "PBEsol+U single point, 2 runs (56 atoms, spin-polarised): 15 s (8 k-points) and 33 s (30 k-points) on 16 vCPUs (AMD EPYC).", "PBEsol+U relaxation (56 atoms, 8 k-points, spin-polarised, 6 steps): 31 s on 16 vCPUs (AMD EPYC).", "PBEsol+U single point with band energies, 2 runs (56 atoms, 30 k-points, spin-polarised): 84 s (bands at 30 k-points) and 85 s (bands at 29 k-points) on 16 vCPUs (AMD EPYC).", "PBEsol+U DFPT permittivity and Born charges with their ground state (56 atoms, 6 k-points, further k-points of its own for the field's response, spin-polarised): 88 s on 16 vCPUs (AMD EPYC).", "phono3py and FourPhonon, phonon Boltzmann transport with three-phonon scattering and randomly sampled four-phonon processes, after a fit of force constants to given forces (28 atoms, 243 three-phonon q-points): 3.0 min on 16 vCPUs (Intel Xeon).", "Together these used 17 vCPU-hours."]}}